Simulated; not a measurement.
{"formula": "InTaO4", "space_group": "C2/m", "property": "Bader charges", "method": {"name": "r²SCAN, with Bader's analysis of the density", "program": "our DFT code", "known_error": "In our tests on over 100 crystals, our DFT code's and VASP's mean charges of an element differed by 0.01 e in the median, and by about 0.3 e at most, in perchlorates, where our DFT code's match a calculation with all the electrons."}, "notes": ["Sites are numbered by element in the order of the structure's list, and are given only where an element's atoms differ by 0.05 e or more.", "A Bader charge is not an oxidation state: in a salt it's usually smaller, and in an alloy it also counts how the atoms share the space.", "Our own script averages the atoms' charges, and gives any maximum of the density on a bond between two like atoms of a non-metal or metalloid to those atoms.", "The values leave out spin–orbit coupling.", "The remaining notes are on the crystal's structure and ground state.", "In a wide-gap oxide of Ti, V, Nb, Ta, Mo or W, the gap in r²SCAN is typically 0 to 15% below the measured edge of absorption, by our tests."], "caution": "The crystal's structure or ground state is in some doubt; see the notes after the results.", "values": {"mean_charges_e": {"In": 2.03, "Ta": 3.01, "O": -1.26}, "charges_of_unlike_sites_e": {"O1": -1.27, "O2": -1.18, "O3": -1.31, "O4": -1.28}, "mean_basin_volumes_Å3": {"In": 12.4, "Ta": 9.6, "O": 15.4}}, "structure": {"cell": {"a": 13.255, "b": 3.889, "c": 6.949, "beta": 107.44}, "sites": [["In", "4i", 0.1928, 0, 0.2952], ["Ta", "4i", 0.0994, 0, 0.7135], ["O", "4i", 0.0509, 0, 0.3726], ["O", "4i", 0.1311, 0, 0.9861], ["O", "4i", 0.2465, 0, 0.6477], ["O", "4i", 0.3739, 0, 0.3069]], "relaxed_in": "r²SCAN", "starting_structure": "a calculated one from the Alexandria database"}, "ground_state": {"method": "r²SCAN", "program": "our DFT code", "energy_above_hull_meV_per_atom": 55, "magnetic_order": "none"}, "notes_on_the_results": {"notes": ["The basins leave out 2% of the cell, where the density is under 0.001 electrons per bohr³.", "The remaining notes are on the crystal's structure and ground state.", "The crystal lies 55 meV per atom above another structure of this formula, a measured one (COD 4329321) in space group P2/c."]}, "run_times": {"this_property": ["Our DFT code, r²SCAN single point with Bader charges (12 atoms, 240 k-points): 18 s on 4 vCPUs (AMD EPYC)."]}}